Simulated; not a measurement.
{"formula": "La2O2S", "space_group": "P-3m1", "property": "relaxed structure and ground state", "method": {"name": "rev-vdW-DF2", "program": "VASP 6.6.1", "in_general": "The crystal is relaxed with density functional theory in VASP, a plane-wave PAW code, using rev-vdW-DF2, a nonlocal van der Waals functional, with spin. DFT starts from a learned potential's guess (PET-MAD or PET-OMat) where that lies near the starting structure, and from the starting structure too where the guess goes far. A few collinear magnetic orders are tried wherever a moment survives, and the relaxation keeps the starting symmetry unless such an order lowers it. All this is at 0 K, for perfectly ordered crystals, without zero-point energy, spin–orbit coupling or a Hubbard U. VASP gives the energies, forces and stresses, and our own optimiser moves the atoms and the cell, with the stress corrected for the finite cutoff."}, "structure": {"cell": {"a": 4.043, "c": 6.926}, "sites": [["La", "2d", "1/3", "2/3", 0.2797], ["O", "2d", "1/3", "2/3", 0.6285], ["S", "1a", 0, 0, 0]], "relaxed_in": "rev-vdW-DF2", "starting_structure": "a measured one from the Crystallography Open Database", "before_relaxation": {"space_group": "P-3m1", "cell": {"a": 4.049, "c": 6.939}, "sites": [["La", "2d", "1/3", "2/3", 0.2793], ["O", "2d", "1/3", "2/3", 0.6287], ["S", "1a", 0, 0, 0]]}}, "values": {"volume_Å3_per_atom": 19.61, "density_g_per_cm3": 5.79, "formation_energy_eV_per_atom": -3.321, "band_gap_eV": 2.97, "least_direct_gap_eV": 3.1, "magnetic_order": "none"}, "measured": ["Measured at an unlisted temperature: a = 4.049 Å and c = 6.939 Å (Morosin, Acta Crystallographica B 29, 2647, 1973; COD 2106402). The relaxed volume is 0.5% smaller. In the measured cell, the relaxed fractional coordinates put every atom within 0.01 Å of its measured place."], "notes_on_the_results": {"notes": ["Relaxed La₂O₂S: space group P-3m1, 5 atoms in the primitive cell, 19.61 Å³ per atom, 5.79 g/cm³", "Neighbours: La has 4 O at 2.42 Å and 3 S at 3.03 Å. O has 4 La at 2.42 Å. S has 6 La at 3.03 Å. The shortest La–La distance is 3.84 Å.", "Formation energy: −3.321 eV per atom, from double hcp La (space group P6_3/mmc), O₂ molecules and orthorhombic S₈ (space group Fddd).", "Magnetism: no moments survive from a start with parallel spins.", "Band gap (rev-vdW-DF2): 2.97 eV, indirect, from A to K. The least direct gap is 3.10 eV, at Γ."]}, "run_times": {"this_calculation": ["VASP, rev-vdW-DF2 single point, 2 runs (5 atoms): 35 s (75 k-points, spin-polarised, light settings) and 39 s (243 k-points) on 16 vCPUs (AMD EPYC).", "The learned potential PET-OMat, finite-difference Hessian to precondition DFT's relaxation (5 atoms): 10 s on 4 vCPUs (Intel Xeon).", "VASP, rev-vdW-DF2 relaxation (5 atoms, 75 k-points, 3 steps): 46 s on 16 vCPUs (AMD EPYC).", "VASP, rev-vdW-DF2 single point with band energies (5 atoms, 144 k-points, bands at 106 k-points): 75 s on 16 vCPUs (AMD EPYC).", "Together these used 53 vCPU-minutes."]}}